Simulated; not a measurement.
{"formula": "Nb3Si", "space_group": "Pm-3n", "property": "plasma frequency and Fermi velocity", "method": {"name": "r²SCAN", "program": "The DFT code and BoltzTraP2 26.3.1", "known_error": "In our tests on 28 metals, its plasma frequencies missed the measured ones by 13% in the median and were mostly too high, most of all in the magnets Fe and FeSn, at 1.7 and 2.6 times the measured."}, "notes": ["BoltzTraP2 interpolated the bands from 168 irreducible k-points. The sums over the Fermi surface are at 300 K, without spin–orbit coupling. The plasma frequency is Drude's, unscreened. All electrons are taken to have one mean free path λ, which isn't calculated. Correlations that make electrons heavier are left out.", "The remaining notes are on the crystal's structure and ground state.", "A real form can lie above another if it is made at high pressure or temperature. DFT can also misrank two forms, as r²SCAN puts rutile above anatase, and hcp Co above bcc."], "caution": "The crystal's structure or ground state is in some doubt; see the notes after the results.", "structure": {"cell": {"a": 5.098}, "sites": [["Nb", "6c", 0.25, 0, 0.5], ["Si", "2a", 0, 0, 0]], "relaxed_in": "r²SCAN", "starting_structure": "a calculated one from the Materials Project"}, "values": {"plasma_frequency_eV": 3.94, "rms_fermi_velocity_1e5_m_per_s": 2.84, "resistivity_times_mean_free_path_1e-16_ohm_m2": 9.52}, "ground_state": {"method": "r²SCAN", "program": "dft", "energy_above_hull_meV_per_atom": 85, "magnetic_order": "none"}, "notes_on_the_results": {"notes": ["The remaining notes are on the crystal's structure and ground state.", "Another structure of this formula, a measured one (COD 2106741) in space group P4_2/n, lies 74 meV per atom below the crystal."]}, "run_times": {"this_property": ["r²SCAN single point with band energies, 3 runs (8 atoms, 500 k-points): from 5 s (bands at 35 k-points) to 12 s (bands at 168 k-points) on 4 vCPUs, summing to 23 s.", "r²SCAN single point with band energies, 2 runs (8 atoms, 500 k-points, bands at 320 k-points): 6 to 13 s each on 16 vCPUs (AMD EPYC).", "BoltzTraP2, band interpolation and Boltzmann transport, 3 runs (8 atoms): from 4 s (8 bands, 35 irreducible k-points) to 6 s (10 bands, 168 irreducible k-points) on 4 vCPUs (AMD EPYC), summing to 15 s.", "Together these used 7.6 vCPU-minutes."]}}